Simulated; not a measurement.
{"formula": "SmCuS2", "space_group": "P2_1/c", "property": "effective masses", "method": {"name": "r²SCAN without spin–orbit coupling or phonons, as the bare bands' conductivity masses, averaged over each edge's carriers at 300 K", "program": "Our DFT code and BoltzTraP2 26.3.1", "known_error": "We have no test with 4f electrons in the core, and in our tests against HSE06 with spin–orbit coupling, r²SCAN's mean masses were 8% off for the electrons of 12 semiconductors and 13% off for the holes of nine, which were mostly too light."}, "notes": ["A carrier's mass is the harmonic mean over directions.", "The distance to the next band is the least at one k-point, among the states within 0.1 eV of the edge.", "Real 4f levels, which are left out, can lie within the gap, and then take the place of a band edge.", "The remaining notes are on the crystal's structure and ground state.", "Sm is calculated as trivalent, with its 4f electrons held in the core, so their moment and levels are left out. Its PAW file is pslibrary's, regenerated with an added f projector that was set by agreement with VASP.", "Sm's empty 4f level may really lie below the conduction band, and narrow the gap.", "r²SCAN puts Cu's and Ag's filled d levels too high, so such a compound's gap is typically 0.6 to 1.1 eV too narrow, and can close."], "caution": "The crystal's structure or ground state is in some doubt; see the notes after the results.", "structure": {"cell": {"a": 6.456, "b": 7.105, "c": 6.804, "beta": 97.62}, "sites": [["Sm", "4e", 0.1919, 0.0504, 0.3015], ["Cu", "4e", 0.4209, 0.6586, 0.4462], ["S", "4e", 0.0818, 0.726, 0.498], ["S", "4e", 0.4118, 0.1151, 0.7221]], "relaxed_in": "r²SCAN", "starting_structure": "a measured one from the Crystallography Open Database"}, "values": {"electron_mass_mₑ": 0.47, "electron_masses_by_direction_mₑ": {"along b": 0.36, "at 19° from [101]": 0.37, "at 20° from a": 1.2}, "electron_density_of_states_mass_mₑ": 0.5, "effective_density_of_conduction_states_at_300_K_per_cm3": 9e+18, "conduction_bottom_at": "Γ", "distance_to_the_next_conduction_band_eV": 0.88, "hole_mass_mₑ": 0.74, "hole_masses_by_direction_mₑ": {"at 7° from [101]": 0.38, "at 10° from [10−1]": 1.3, "along b": 1.6}, "hole_density_of_states_mass_mₑ": 0.96, "effective_density_of_valence_states_at_300_K_per_cm3": 2.4e+19, "valence_top_at": "Γ", "distance_to_the_next_valence_band_eV": 0.0}, "ground_state": {"method": "r²SCAN", "program": "our DFT code", "energy_above_hull_meV_per_atom": 0, "magnetic_order_without_4f_moments": "none"}, "notes_on_the_results": {"notes": ["The remaining notes are on the crystal's structure and ground state.", "Learned potentials relaxed some other structures of this formula and put them higher, and DFT didn't calculate them, so one may still be lower."]}, "run_times": {"this_property": ["Our DFT code, r²SCAN single point with band energies, 6 runs (16 atoms, 36 k-points): from 9 s (bands at 55 k-points) to 25 s (bands at 258 k-points) on 16 vCPUs (AMD EPYC), summing to 1.8 min.", "BoltzTraP2, band interpolation and Boltzmann transport (16 atoms, 6 bands, 796 irreducible k-points): 37 s on 4 vCPUs (AMD EPYC).", "Together these used 31 vCPU-minutes."]}}